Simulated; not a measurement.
{"formula": "Y2Si2O7", "space_group": "P2_1/m", "property": "electric field gradients and quadrupole couplings", "method": {"name": "r²SCAN", "program": "dft", "known_error": "In our tests on 74 crystals, 83 quadrupole couplings of various elements lay typically 10% from the measured ones, and within 25% four times in five, though small ones can be far off."}, "notes": ["The gradients are for atoms at rest. Vzz is the tensor's principal value of largest size. A coupling is the size of eQVzz/h, for the isotope's tabulated quadrupole moment Q (Stone, IAEA, INDC(NDS)-0833, 2021). A site's number counts its element's sites in the structure's order.", "The remaining notes are on the crystal's structure and ground state.", "The gap in r²SCAN is typically 20 to 30% too narrow, by our tests."], "caution": "The crystal's structure or ground state is in some doubt; see the notes after the results.", "structure": {"cell": {"a": 5.061, "b": 8.052, "c": 7.369, "beta": 106.94}, "sites": [["Y", "2a", 0, 0, 0], ["Y", "2d", 0.5, 0, 0.5], ["Si", "2e", 0.0246, 0.25, 0.6057], ["Si", "2e", 0.6011, 0.25, 0.1829], ["O", "2e", 0.3154, 0.25, 0.5568], ["O", "2e", 0.758, 0.25, 0.414], ["O", "2e", 0.819, 0.25, 0.0611], ["O", "4f", 0.0361, 0.58, 0.2982], ["O", "4f", 0.4223, 0.0822, 0.1703]], "relaxed_in": "r²SCAN", "starting_structure": "a calculated one from the Materials Project"}, "values": {"sites": {"Y1": {"Vzz_1e21_V_per_m2": -10.9, "asymmetry": 0.35}, "Y2": {"Vzz_1e21_V_per_m2": 8.31, "asymmetry": 0.6}, "Si1": {"Vzz_1e21_V_per_m2": 3.91, "asymmetry": 0.12}, "Si2": {"Vzz_1e21_V_per_m2": 4.38, "asymmetry": 0.1}, "O1": {"Vzz_1e21_V_per_m2": 3.81, "asymmetry": 0.47, "Vzz_axis": "towards a neighbouring Si", "isotope": "17O", "quadrupole_coupling_size_MHz": 2.36, "highest_NQR_line_MHz": 0.68}, "O2": {"Vzz_1e21_V_per_m2": 6.46, "asymmetry": 0.19, "Vzz_axis": "towards a neighbouring Si", "isotope": "17O", "quadrupole_coupling_size_MHz": 4.0, "highest_NQR_line_MHz": 1.19}, "O3": {"Vzz_1e21_V_per_m2": 5.0, "asymmetry": 0.3, "Vzz_axis": "towards a neighbouring Si", "isotope": "17O", "quadrupole_coupling_size_MHz": 3.09, "highest_NQR_line_MHz": 0.912}, "O4": {"Vzz_1e21_V_per_m2": 3.84, "asymmetry": 0.35, "Vzz_axis": "at 20° to its shortest bond (to Si)", "isotope": "17O", "quadrupole_coupling_size_MHz": 2.38, "highest_NQR_line_MHz": 0.697}, "O5": {"Vzz_1e21_V_per_m2": 4.22, "asymmetry": 0.52, "Vzz_axis": "at 21° to its shortest bond (to Si)", "isotope": "17O", "quadrupole_coupling_size_MHz": 2.61, "highest_NQR_line_MHz": 0.748}}}, "ground_state": {"method": "r²SCAN", "program": "dft", "energy_above_hull_meV_per_atom": 33, "magnetic_order": "none"}, "notes_on_the_results": {"notes": ["By Löwdin's projections, O2's p orbital along the axis of Vzz holds 1.62 electrons, and the two across it 1.78 each on average; O3's p orbital along the axis of Vzz holds 1.63 electrons, and the two across it 1.75 each on average; O5's p orbital along the axis of Vzz holds 1.64 electrons, and the two across it 1.75 each on average. These counts move charge from anions to cations, so they compare only between sites with like neighbours, and to about 0.03 electron. In our tests an imbalance of under 0.2 electron followed the gradient poorly.", "The remaining notes are on the crystal's structure and ground state.", "The crystal lies 33 meV per atom above another structure of this formula, a measured one (COD 2013549) in space group C2/m."]}, "run_times": {"this_property": ["r²SCAN single point with electric field gradients (22 atoms, 144 k-points): 6 s on 16 vCPUs (AMD EPYC).", "r²SCAN single point (22 atoms, 144 k-points): 8 s on 16 vCPUs (AMD EPYC).", "Together these used 3.7 vCPU-minutes."]}}